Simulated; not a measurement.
{"what": "Modifying a surface, as before an etch: added HCl, on bare bixbyite In₂O₃(111)", "coverage": "18 HCl molecules in the cell, which is 10.1 per nm², or 18 for each (1×1) cell of the unreconstructed face", "series": "The coverage changes, through 1, 3, 6, 9, 12 and 18 in the cell.", "method": "Plane-wave PAW DFT in our DFT code, with a smooth cutoff centred on 570 eV, a Γ-centred 2×2 mesh, a dipole correction, and Gaussian smearing of 0.02 eV, extrapolated to zero. Slabs and gases were relaxed in r²SCAN+rVV10. RPBE, rev-vdW-DF2 and HSE06 are single points on the r²SCAN+rVV10 structures and lattice, and of those only rev-vdW-DF2 has dispersion. The cell keeps the untreated lattice, so a modified layer can be strained. Energies have no zero-point, thermal or spin–orbit terms, and none is a barrier. Each slab's energy had a search for lower electronic states, spin-polarised ones included (a lighter one in HSE06). Each gas is the lowest of a few shapes, in each functional's own lowest spin, which needn't be the measured ground state.", "starting_surface": "In₄₈O₇₂, over 177.7 Å². The slab was cut from the bulk crystal, with 3 trilayers, of which the lowest is held. Its back is bare and relaxed.", "search": "Basin hopping with short anneals, on the learned potentials PET-MAD-XS and PET-MAD-S (1.6), which have no spin, tried 10,081 structures, with the added atoms on the surface, in its bonds and beneath it. From the lowest, 400 more were tried on another learned potential. In at least one round the lowest there didn't count, as part of its layer had come off or stood too high. The lowest structures at a neighbouring coverage (after a further search) and with other added elements were also tried here, first on a learned potential. The structure shown was missed by this coverage's own search, and made from the lowest with another element in the added one's place. The surface's own atoms could move, but none was added or lost. A structure didn't count if a molecule had come off (but for a hydride that hydrogen bonds hold), if two like added atoms had bonded, if one lay among the held atoms, or if it stood over 6 Å above the starting top. DFT calculated 21 of them and relaxed 19, with PET-MAD-S choosing the optimiser's steps. The lowest in this cell needn't be the real surface's form, nor one that it can reach.", "known_errors": "This surface's values haven't been checked against measurements. On elemental metals, r²SCAN+rVV10 overbound 14 measured adatoms by a mean 12% of their bonds (0.41 eV), and RPBE erred by 5%. Against nine measured enthalpies of reactions among main-group gases, the bare electronic energies were off by a mean 2% (0.16 eV) in r²SCAN+rVV10, 8% in RPBE, 5% in rev-vdW-DF2 and 2% in HSE06. Against four of tungsten's fluorides, which also lack spin–orbit coupling, r²SCAN+rVV10 overbound by a mean 7% (0.9 eV). Removal energies haven't been checked against measurements, and aren't etch rates. They can jump by several eV between coverages, with how well the hole heals. Of about 1,600 whose remaining atoms another calculation also reached, a fifth were over 10% lower with the rest in its lowest known form. RPBE's removal energies can be far below the others'. In one test each on Si, TiN and HfO₂, relaxing the slabs in RPBE at its own volume raised them by 1, 5 and 19% (up to 0.65 eV), which closed under a fifth of that difference. A second search, twice as hard and from another seed, ended over 0.05 eV a cell above or below the first in 3 of 78 plain overlayers, and in 33 of 76 rebuilt layers. Those 33 differed by a median 3% of the mean reaction energy (0.04 eV), and four by over 10%. On the same structures and one k-point, VASP differed from our DFT code by a mean 0.7% in both 173 reaction energies (0.01 eV) and 100 removal energies (0.03 eV). Lower structures can still have been missed. A rebuilt layer's shift of levels depends on the structure that its search ended in, which all the methods share. In 76 such layers a second search moved it by a mean 22% (0.24 eV) in r²SCAN+rVV10, and by up to 2 eV, with a change of sign. It moved 78 plain overlayers' shifts by a mean 4%, and seven of those by 0.05 to 0.5 eV.", "lowest_structure_in_r²SCAN+rVV10": "Back bonds broken in the cell: 15. Added atoms that lie beneath a neighbour, other than H on N, O or a halogen: 3. Atoms other than H, N, O, S and halogens that lie over 1.2 Å from the starting places that they best match: 3 In (up to 4.9 Å; 3 lifted by over 1.5 Å, and at most 4.0). Still whole: 0 of the 18 HCl. Formed, and still on the surface: 1 H₃O⁺.", "reaction_energies_eV (negative is downhill)": [{"reaction": "HCl(g) → HCl(surface, split or whole)", "mean_from_the_starting_surface": {"r²SCAN+rVV10": -1.38, "RPBE": -0.81, "rev-vdW-DF2": -1.21, "HSE06": -1.18}, "methods_on_its_sign": "they agree", "mean_from_12_to_18_in_the_cell": {"r²SCAN+rVV10": -0.82, "RPBE": -0.35, "rev-vdW-DF2": -0.72, "HSE06": -0.65}}], "taking_off_an_atom": {"about": "The energy to take one atom of the surface into the gas, alone or with ligands from within 5 Å. PET-MAD-S ranked up to 12 unlike atoms that have enough within that reach, mostly with only their own and the nearest others, and DFT relaxed what the easiest of those left behind. That had no further search, so each value is an upper bound on its reaction's energy in this cell. A lone atom was taken from a modified site. Bonds and moves are net changes, since a like atom can drop into the hole. Only these products were tried.", "from_this_surface": [{"leaves_as": "InCl₃(g)", "its_unpaired_electrons_in_r²SCAN+rVV10": 0, "energy_eV": {"r²SCAN+rVV10": 1.41, "RPBE": 0.2, "rev-vdW-DF2": 1.25, "HSE06": 0.68}, "methods_on_the_sign": "they agree", "bonds_cut": {"In–Cl": 1}, "its_ligands": "It had 3 of its 3 ligands already.", "atoms_tried": 3, "largest_move_of_the_rest_Å": 0.62}, {"leaves_as": "H₂O(g)", "its_unpaired_electrons_in_r²SCAN+rVV10": 0, "energy_eV": {"r²SCAN+rVV10": 1.27, "RPBE": 0.74, "rev-vdW-DF2": 1.16, "HSE06": 0.96}, "methods_on_the_sign": "they agree", "bonds_cut": {"O–H": 1}, "net_bonds_gained_by_the_rest": {"Cl–H": 1, "In–Cl": -1}, "its_ligands": "It had 2 of its 2 ligands already.", "atoms_tried": 1, "largest_move_of_the_rest_Å": 1.23, "with_the_rest_in_its_lowest_known_form": {"about": "Another calculation reached a lower structure of the remaining atoms, by taking H₂O off the surface with added HCl (18 in the cell), in another structure of that surface. Getting there from this one may take several hops, which weren't calculated.", "energy_eV": {"r²SCAN+rVV10": 0.63, "RPBE": 0.41, "rev-vdW-DF2": 0.54, "HSE06": 0.51}}}]}, "the_modified_layer": {"about": "All in r²SCAN+rVV10, as means over each group. For the surface's own atoms, two numbers are the values before and after the modification. Bonds are judged by distance. A back bond joins two of the starting surface's atoms, other than H and terminal groups, and counts as broken once it's 25% longer or another atom has gone into it. ICOHP (more negative for a stronger covalent bond, and not a bond energy) and the bond order ICOBI come from our DFT code's own, still provisional projection, and compare only between bonds of the same elements. Bader's charges are left out where their basins are in doubt. Löwdin's depend on the projection, and show only trends.", "added_atoms": [{"atoms": "12 Cl, bonded to 1 In", "height_over_those_Å": 1.16, "Bader_charge_e": -0.61, "Löwdin_charge_e": -0.32, "Cl–In": {"length_Å": 2.402, "range_Å": [2.29, 2.45], "ICOHP_eV": -5.08, "ICOBI": 0.72}}, {"atoms": "2 Cl, bonded to 2 In", "height_over_those_Å": 1.38, "Bader_charge_e": -0.63, "Löwdin_charge_e": -0.24, "Cl–In": {"length_Å": 2.606, "range_Å": [2.57, 2.69], "ICOHP_eV": -3.2, "ICOBI": 0.43}}, {"atoms": "1 Cl, bonded to 3 In", "height_over_those_Å": 1.76, "Bader_charge_e": -0.62, "Löwdin_charge_e": -0.23, "Cl–In": {"length_Å": 2.796, "range_Å": [2.61, 3.01], "ICOHP_eV": -2.29, "ICOBI": 0.33}}, {"atoms": "1 Cl, bonded to 3 In, with at least one of those over 0.6 Å above it", "height_over_those_Å": 0.56, "Bader_charge_e": -0.66, "Löwdin_charge_e": -0.21, "Cl–In": {"length_Å": 2.714, "range_Å": [2.58, 2.87], "ICOHP_eV": -2.49, "ICOBI": 0.33}}, {"atoms": "1 Cl, bonded to 2 In, with at least one of those over 0.6 Å above it", "height_over_those_Å": -0.61, "Bader_charge_e": -0.67, "Löwdin_charge_e": -0.34, "Cl–In": {"length_Å": 2.661, "range_Å": [2.51, 2.81], "ICOHP_eV": -3.02, "ICOBI": 0.41}}, {"atoms": "1 Cl, bonded to 1 In, with at least one of those over 0.6 Å above it", "height_over_those_Å": -0.62, "Bader_charge_e": -0.67, "Löwdin_charge_e": -0.38, "Cl–In": {"length_Å": 2.516, "ICOHP_eV": -3.96, "ICOBI": 0.55}}, {"atoms": "18 H, bonded to 1 O", "height_over_those_Å": 0.58, "Bader_charge_e": 0.62, "Löwdin_charge_e": 0.39, "H–O": {"length_Å": 0.986, "range_Å": [0.97, 1.03], "ICOHP_eV": -8.89, "ICOBI": 0.73}}], "lowest_and_highest_added_atom_over_the_starting_top_Å": [-2.07, 5.02], "mean_distance_to_the_nearest_like_added_atom_Å": {"H": 2.59, "Cl": 3.53}, "the_surface's_atoms": [{"atoms": "7 In, bonded to 1 Cl of the added atoms", "rise_Å": 0.1, "Bader_charge_e": [1.9, 1.94], "change_of_Löwdin_charge_e": -0.07, "back_bonds_an_atom": {"before": 5.1, "kept": 5.0, "broken": 0.1}, "kept_back_bonds": {"to": "O", "length_Å": [2.158, 2.182], "ICOHP_eV": [-3.78, -3.45], "ICOBI": [0.473, 0.403]}}, {"atoms": "3 In, bonded to 2 Cl of the added atoms", "rise_Å": 0.13, "Bader_charge_e": [1.89, 1.92], "change_of_Löwdin_charge_e": -0.11, "back_bonds_an_atom": {"before": 5.0, "kept": 4.7, "broken": 0.3}, "kept_back_bonds": {"to": "O", "length_Å": [2.148, 2.216], "ICOHP_eV": [-3.79, -3.15], "ICOBI": [0.478, 0.376]}}, {"atoms": "3 lifted In, bonded to 4 Cl of the added atoms", "rise_Å": 3.81, "Bader_charge_e": [1.9, 1.74], "change_of_Löwdin_charge_e": -0.32, "back_bonds_an_atom": {"before": 5.0, "kept": 0.7, "broken": 4.3}, "kept_back_bonds": {"to": "O", "length_Å": [2.23, 2.182], "ICOHP_eV": [-3.17, -3.3], "ICOBI": [0.404, 0.393]}}, {"atoms": "14 O, bonded to 1 H of the added atoms", "rise_Å": 0.04, "Bader_charge_e": [-1.26, -1.27], "change_of_Löwdin_charge_e": 0.06, "back_bonds_an_atom": {"before": 3.2, "kept": 2.6, "broken": 0.6}, "kept_back_bonds": {"to": "In", "length_Å": [2.149, 2.203], "ICOHP_eV": [-3.97, -3.2], "ICOBI": [0.498, 0.367]}}, {"atoms": "1 lifted O, bonded to 1 H of the added atoms", "rise_Å": 2.71, "Bader_charge_e": [-1.28, -1.27], "change_of_Löwdin_charge_e": 0.02, "back_bonds_an_atom": {"before": 4.0, "kept": 2.0, "broken": 2.0}, "kept_back_bonds": {"to": "In", "length_Å": [2.222, 2.116], "ICOHP_eV": [-3.15, -3.98], "ICOBI": [0.39, 0.459]}}, {"atoms": "1 lifted O, bonded to 3 H of the added atoms", "rise_Å": 5.46, "Bader_charge_e": [-1.26, -1.2], "change_of_Löwdin_charge_e": 0.28, "back_bonds_an_atom": {"before": 3.0, "kept": 0.0, "broken": 3.0}}], "broken_back_bonds_in_the_cell": 15, "held_by_hydrogen_bonds_alone": {"H₃O⁺": 1}}, "levels_eV": {"about": "The edges are the highest filled and lowest empty levels on the mesh, from the vacuum over the top face. The whole slab's are often states of its untreated back, so the upper half's take only levels with a third or more of their weight above about the starting slab's middle, and can jump by 1 eV or more as a level crosses that share. They are a thin slab's, which may be surface states, and aren't the bulk's ionisation energy or electron affinity.", "edges": {"r²SCAN+rVV10": {"before": {"whole_slab": [-6.5, -5.09], "upper_half": [-6.5, -5.09]}, "after": {"whole_slab": [-7.83, -6.8], "upper_half": [-7.83, -5.38]}}, "HSE06": {"before": {"whole_slab": [-7.18, -4.8], "upper_half": [-7.18, -4.8]}, "after": {"whole_slab": [-8.47, -6.62], "upper_half": [-8.47, -5.15]}}}, "rise_of_the_vacuum_level_over_the_held_atoms'_potential": {"r²SCAN+rVV10": 1.94, "RPBE": 1.96, "rev-vdW-DF2": 1.75, "HSE06": 2.08}}, "other_structures": {"others_that_r²SCAN+rVV10_relaxed_to_within_0.01_to_0.2_eV_a_cell": 0, "some_with_other_sites_or_bonds (which needn't be the next lowest)": [{"r²SCAN+rVV10_energy_above_this_one_eV_a_cell": 0.21, "added_atoms": "18 H bonded to 1 O; 8 Cl bonded to 1 In; 5 Cl bonded to 2 In; 3 Cl bonded to 2 In, with at least one of those over 0.6 Å above it; 1 Cl bonded to 1 In, with at least one of those over 0.6 Å above it; 1 Cl held by hydrogen bonds alone. Broken bonds of the surface's own: 17. New ones: 2."}, {"r²SCAN+rVV10_energy_above_this_one_eV_a_cell": 4.76, "added_atoms": "12 H bonded to 1 O; 6 Cl bonded to 1 In; 6 H bonded to 1 Cl; 4 Cl bonded to 1 H; 3 Cl bonded to 2 In; 3 Cl held by hydrogen bonds alone; 2 Cl bonded to 1 H and 1 In. Broken bonds of the surface's own: 0."}]}, "structure": {"about": "Relaxed in r²SCAN+rVV10, in Cartesian Å, and without its 40 deepest atoms.", "cell": [[14.324, 0.0, 0.0], [-7.162, 12.405, 0.0], [0.0, 0.0, 27.0]], "added": ["Cl 6.45 8.03 14.97", "H 6.50 6.16 14.92", "H 7.53 4.84 14.85", "Cl 2.16 5.31 14.80", "Cl 9.30 4.18 14.70", "H 6.06 4.76 14.17", "Cl -3.20 7.34 14.08", "Cl 6.71 10.81 12.72", "Cl 1.76 1.84 12.71", "Cl 5.11 3.67 12.64", "Cl 4.01 7.62 12.34", "Cl -2.15 3.87 12.31", "Cl 7.85 6.52 12.14", "Cl 8.72 3.17 11.58", "Cl 6.96 0.14 11.42", "H -3.41 7.37 11.34", "H 5.69 11.37 11.01", "H 0.03 2.00 10.96", "Cl -2.99 9.48 10.96", "Cl 1.94 4.92 10.87", "Cl 2.56 10.87 10.82", "H 3.28 1.54 10.81", "H 11.07 2.56 10.69", "H -5.47 11.01 10.62", "Cl 0.18 7.98 10.56", "H -1.94 4.85 10.49", "H 3.92 8.11 10.40", "H -1.90 11.82 10.27", "H 6.69 7.80 10.10", "H 8.65 5.28 9.97", "H 6.39 2.38 9.92", "Cl 5.76 5.54 9.61", "Cl 8.79 7.94 8.51", "H -4.56 9.69 8.41", "H 6.95 5.95 7.89", "H 5.83 2.87 7.88"], "others": ["O 6.55 5.13 14.94", "In 2.80 3.93 13.09", "In 10.32 5.46 12.93", "In 6.29 8.45 12.57", "O -3.59 6.45 11.07", "O 6.43 8.70 10.37", "O -5.47 11.82 10.09", "O 5.53 11.55 10.05", "O 0.02 2.00 9.99", "O 3.44 1.75 9.88", "O 11.03 2.26 9.75", "O -1.88 4.94 9.50", "O 3.82 8.17 9.41", "O -1.97 11.77 9.29", "In 10.93 0.05 9.20", "In 8.87 2.89 9.15", "O 9.07 4.99 9.14", "In 1.86 2.91 9.06", "O 6.80 2.22 9.06", "In 7.25 0.03 9.01", "In -3.59 6.28 8.99", "In -7.14 12.39 8.93", "In -1.74 9.55 8.86", "In 1.98 9.17 8.82", "In 3.54 6.06 8.79", "In 5.42 9.60 8.75", "In -3.92 12.33 8.73", "In -0.21 6.18 8.72", "In -1.51 2.97 8.70", "O 0.26 10.34 8.46", "O 9.15 0.82 8.37", "O -1.96 7.50 8.36", "O 1.68 6.95 8.29", "O 0.27 4.04 8.14", "O 3.63 10.65 8.08", "O 3.16 4.14 8.08", "O -3.84 10.25 8.07", "O 12.61 0.95 7.96", "O 7.04 10.61 7.88", "O 1.60 1.07 7.87", "O 8.88 3.19 7.00", "O 5.58 3.07 6.93", "O 7.11 6.00 6.92", "O 10.76 5.90 6.81", "O 6.88 0.11 6.79", "O 3.85 6.43 6.66", "O -1.94 3.40 6.60", "O 3.88 0.00 6.59", "O 5.22 8.99 6.58", "O 1.88 9.06 6.57", "O -1.62 9.56 6.57", "O -0.31 6.25 6.51", "In 8.74 1.13 6.21", "In 0.27 10.46 6.17", "In -2.04 7.44 6.14", "In 8.98 6.97 6.14", "In 3.80 4.27 6.12", "In 1.76 6.96 6.12", "In 3.56 10.31 5.99", "In 0.03 4.18 5.98", "In -3.55 10.34 5.95", "In 7.21 4.07 5.91", "In 6.88 10.21 5.85", "In 12.56 1.33 5.84", "In 2.04 0.86 5.79", "In 10.52 4.01 5.78", "In 5.39 1.23 5.75", "In 5.58 7.11 5.72", "O 0.28 1.99 5.48", "O -5.58 11.16 5.48", "O 5.29 11.67 5.47", "O 1.98 11.64 5.37", "O -3.91 8.29 5.36", "O 1.93 4.88 5.30", "O 10.54 1.83 5.24", "O 7.48 8.17 5.22", "O 3.51 2.37 5.22", "O 8.81 5.15 4.95", "O 5.50 5.00 4.94", "O 7.25 2.16 4.93"]}, "beyond_DFT": {"method": "The RPA is exact exchange and the random-phase approximation's correlation on PBEsol's orbitals, in our DFT code, as single points without spin on the r²SCAN+rVV10 structures, and rSE adds renormalised single excitations. The slabs have one shifted k-point, or 2×2 where that needed a large correction, and 10 Å or more of vacuum, and the response a cutoff of 200 eV, with our DFT code's own corrections for the mesh and that cutoff. A 2×2 mesh moved three such energies by at most 2%, and six with large corrections by 1 to 22% (about 0.02 eV at most). 400 eV moved three on Si(100) by about 1%. These values haven't been checked against measurements.", "k_mesh": "1×1", "reaction": "HCl(g) → HCl(surface, split or whole)", "mean_from_the_starting_surface_eV": {"RPA": -1.14, "RPA+rSE": -1.16}}, "run_times": ["r²SCAN+rVV10 relaxation of the starting surface in our DFT code, with other functionals' single points (120 atoms): 1,735 s on 16 vCPUs (Intel Xeon).", "r²SCAN+rVV10 relaxations of a gas in our DFT code, with other functionals' single points, 3 runs (2 to 4 atoms): 104 to 800 s each on 8 vCPUs (AMD EPYC, Intel Xeon).", "relaxations with the treatment undone, on the learned potential PET-MAD-S (1.6): 31 s on 16 vCPUs (AMD EPYC).", "HSE06 single points in our DFT code, from r²SCAN+rVV10's states (120 atoms): 53 s on one H200.", "basin hopping on the learned potentials PET-MAD-XS and PET-MAD-S (1.6), 2 runs (156 atoms): 6,636 to 8,864 s each on 16 vCPUs (AMD EPYC, Intel Xeon).", "random changes to structures, with no calculation, 2 runs: 8 to 9 s each on 4 vCPUs (Intel Xeon).", "relaxations with a learned potential, and not DFT, 4 runs (156 atoms): 5 to 53 s each on one shared H100.", "r²SCAN+rVV10 relaxations of a coverage's candidates in our DFT code, with other functionals' single points, 2 runs (156 atoms): 1,899 to 7,157 s each on 16 vCPUs (AMD EPYC).", "basin hopping on the learned potentials PET-MAD-XS and PET-MAD-S (1.6) (156 atoms): 5,477 s on 32 vCPUs (AMD EPYC).", "r²SCAN+rVV10 relaxations of the surfaces that products leave behind, in our DFT code, with other functionals' single points (153 atoms): 4,826 s on 16 vCPUs (AMD EPYC 9755).", "HSE06 single points in our DFT code, from r²SCAN+rVV10's states (156 atoms): 175 s on one H100.", "the RPA on PBEsol's orbitals, in our DFT code, 3 runs (2 to 156 atoms): 12 to 148 s each on one H100."]}